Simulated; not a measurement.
{"property": "core-level binding energies and their shifts (XPS)", "surface": "bare AlN(10-10)", "species": "SiH(NMe2)3 (tris(dimethylamino)silane), after a reaction on the surface. It is split into C4H13N2Si (bonded to the surface's Al and N) and C2H6N (bonded to the surface's Al). Within the adsorbate 1 Si–N bond opened.", "structure_from": "r²SCAN+rVV10 in our DFT code relaxed it, after a search with a learned potential. That search was for the whole adsorbate and met this product on the way, so other products may lie lower, and the barrier to it wasn't calculated. In that functional it lies at -4.12 eV from the clean slab and the free adsorbate.", "series": ["Core levels of the products of the adsorption of the dimethylaminosilanes on bare AlN(10-10), changing the number of amino groups", "Core levels of the products of the adsorption of SiH(NMe2)3 on the bare nonpolar faces of hexagonal semiconductors, changing the compound"], "slab": "The slab was cut from the bulk crystal, with 4 bilayers and a bare, relaxed back. The lowest 2 are held. Here its cell has 48 Al, 51 N, Si, 19 H and 6 C in all, on 0.93 nm², which makes 1.08 of the added species per nm².", "definition": "A binding energy is the energy that takes one electron out of that atom's core shell, with the other electrons relaxed and the nuclei held, as in the main line of an X-ray photoelectron spectrum (XPS). It counts from the clean face's vacuum level, with the substrate's own lines held where they are on the clean face, as spectra are aligned in practice. A measured spectrum counts from the sample's Fermi level, and so lies several eV lower, so it's the distances between the lines here, the substrate's included, that compare with one. A shift is this line less the other, so that a positive one is a higher binding energy. Its initial-state part is the change in the depth of the shell's Kohn–Sham level without a hole, and its final-state part is the rest, which is negative where the hole is better screened. Satellites, multiplets and vibrations are left out.", "method": "Plane-wave PAW DFT in VASP 6.6.1, in r²SCAN, HSE06 and PBEsol, all on that one structure, with a cutoff of 450 eV, real-space projectors, Gaussian smearing of 0.05 eV, the Γ point, and the Coulomb kernel cut off across the vacuum. The PAW files are Al_GW, N_GW, Si_GW, H and C. Each energy is the difference of two self-consistent total energies, with and without the hole (ΔSCF). The hole is spherical and has no spin, and the rest of the core is frozen. The runs have no spin. The electron leaves the slab. Our own classical correction turns the thin slab, with a hole in every cell, into a thick solid with one hole. It treats the hole as a charge in a layered dielectric (after Komsa and Pasquarello, Phys. Rev. Lett. 110, 095505, 2013), whose permittivity is the slab's own answer to a field in r²SCAN. With a hole the bands' fillings are held, with few or no empty bands, so VASP's warnings of too few bands and of their order are expected. The energy is minimised until a step gains under 3 meV, or for at most 16 steps (twice, if those still gain over 30), in PBEsol from the ground state's orbitals, and then in each other functional from the last one's. That aims at the state which grows out of the ground state, though where the hole pulls an empty level down, electrons can drift into it. Charges are Bader's, from critic2, and count the hole's own. They're only a rough guide to a shift, since a hole makes its atom's basin swell, and the border between two atoms of one element moves easily. So a species' gain of Bader electrons overstates what the hole draws from the slab, most of all where its atom is bonded to the surface. A bond here is a distance within about 0.4 Å of the sum of two covalent radii. For H that is 0.3 Å, so a line's fragment may be named without an H that bridges to the surface.", "scale": "The calculation gives only differences, so each functional is made to match one measured line of each element, which no shift depends on: Si 2p3/2 at 107.1 eV in SiH4 gas (our estimate from the 107.3 eV that Ozaki et al., 2016 give for Si 2p, which we take for the doublet's centre); N 1s at 405.52 eV in NH3 gas (as given by Jana and Herbert, 2023); C 1s at 290.84 eV in CH4 gas (as given by Wang and Chong, 2025); Al 2p3/2 at 72.7 eV from the Fermi level in aluminium (as given by Preobrajenski et al., 2021), with HSE06 made to match r²SCAN on AlCl3 gas instead. ", "known_errors": "Our lab check was on OH, water and small molecules on oxides, half of them on TiO₂. r²SCAN missed 14 measured shifts between two lines of one element in one sample by 0.30 eV on average, or 11% of their mean size (HSE06 by 0.31 eV and PBEsol by 0.29 eV), and by 1.1 at most, and had the right sign in 14 of the 14 of 0.2 eV or more. It missed 4 distances between lines of unlike elements by 0.34 eV on average, or 0.16% (HSE06 by 0.26 eV and PBEsol by 0.53 eV), and by 0.5 at most. That met our own marks. It had no case like this one, with such a species on this sort of substrate, so these values' errors may be larger. The scale of Al is set in a metallic crystal, and carries over to other materials less well. On such scales r²SCAN's binding energies of gases were off from measurements by -0.1 to +0.1 eV for Sn, -1.2 to -0.3 eV for Ti, -1.1 to -0.3 eV for Cr, +0.3 to +0.4 eV for Fe and +0.2 to +0.9 eV for Co (at most 0.3%), and no other element was tested. A distance between such a line and another element's has that error too, and shifts between like compounds should be surer. On the molecules by which we chose the PAW files, r²SCAN's shifts differed on average from those of all-electron PySCF, whose whole core relaxes, by 0.18 eV for Si (7%; 6 molecules; 0.11 eV in the final-state part alone), 0.04 eV for N (1%; 8 molecules; 0.02 eV in the final-state part alone), 0.05 eV for C (1%; 10 molecules; 0.03 eV in the final-state part alone) and 0.15 eV for Al (6%; 6 molecules; 0.09 eV in the final-state part alone). In tests on a few insulators and semiconductors, a line moved by 0.03 eV on average and 0.16 at most with the holes twice as far apart, at the same coverage (21 holes, in PBEsol); by 0.03 eV on average and 0.10 at most with a thicker slab (9 holes, in PBEsol); by 0.01 eV on average and 0.08 at most with a finer k-mesh (15 holes, in PBEsol); by 0.03 eV on average and 0.13 at most with a cutoff of 600 eV and exact projectors (9 holes, in r²SCAN). Between our thin slabs of one compound, the distance of the substrate's own lines from each other varies by up to about 0.4 eV (0.7 in SrTiO₃). No shift of a surface species from a free molecule was checked against measurements, and such a one also has the error of the face's vacuum level. The lines are for this coverage, and include the field of the species in the other cells. In three PBEsol tests outside metals, a quarter of the coverage moved a line by 0.14 to 0.37 eV, or 14 to 27% of the species' change to the vacuum level. A line also depends on its structure: bonds 0.02 Å shorter moved one molecule's Hf 4f by 0.22 eV.", "substrate": {"about": "Its own lines are of a hole on one atom near the clean slab's middle, which is only 4 Å under its outermost atoms, moved by their initial-state shifts to the mean of that element's atoms there.", "binding_energy_eV": {"Al 2p3/2": {"r²SCAN": 77.53, "HSE06": 77.4, "PBEsol": 77.48}, "N 1s": {"r²SCAN": 401.11, "HSE06": 401.12, "PBEsol": 401.35}}, "electronic_permittivity_in_the_slab's_middle_in_r²SCAN": 4.3, "change_of_the_vacuum_level_from_the_clean_face's_in_r²SCAN_eV": -0.83}, "lines": [{"line": "Si 2p3/2", "atom": "Si1", "which_is": "Si in C4H13N2Si, bonded to H and 2 N, and to N of the surface", "atoms_like_it_with_itself": 1, "bond_lengths_ang": {"H": [1.47], "N": [1.72, 1.93], "surface N": [1.75]}, "height_over_the_clean_face's_outermost_heavy_atom_ang": 1.8, "binding_energy_eV": {"r²SCAN": 106.38, "HSE06": 106.43, "PBEsol": 106.26}, "shifts": [{"from": "free SiH(NMe2)3's Si bonded to H and 3 N", "eV": {"r²SCAN": 0.21, "HSE06": 0.23, "PBEsol": 0.18}, "initial-state_part_in_r²SCAN_eV": 1.53, "final-state_part_in_r²SCAN_eV": -1.32}], "in_r²SCAN": {"bader_charge_without_and_with_the_hole_e": [2.91, 2.54], "species'_gain_of_bader_electrons_with_the_hole": 0.39, "correction_for_the_hole's_images_already_included_eV": 3.77}}, {"line": "N 1s", "atom": "N2", "which_is": "N in C4H13N2Si, bonded to 2 C and Si, and to Al of the surface", "atoms_like_it_with_itself": 1, "bond_lengths_ang": {"C": [1.48, 1.49], "Si": [1.93], "surface Al": [1.99]}, "height_over_the_clean_face's_outermost_heavy_atom_ang": 1.8, "binding_energy_eV": {"r²SCAN": 404.34, "HSE06": 404.38, "PBEsol": 404.45}, "shifts": [{"from": "the substrate's own line", "eV": {"r²SCAN": 3.24, "HSE06": 3.26, "PBEsol": 3.1}, "initial-state_part_in_r²SCAN_eV": 2.63, "final-state_part_in_r²SCAN_eV": 0.61}, {"from": "free SiH(NMe2)3's N bonded to 2 C and Si", "eV": {"r²SCAN": 0.6, "HSE06": 0.59, "PBEsol": 0.54}, "initial-state_part_in_r²SCAN_eV": 1.99, "final-state_part_in_r²SCAN_eV": -1.39}], "in_r²SCAN": {"bader_charge_without_and_with_the_hole_e": [-1.53, -1.35], "species'_gain_of_bader_electrons_with_the_hole": 0.17, "correction_for_the_hole's_images_already_included_eV": 3.74}}, {"line": "C 1s", "atom": "C3", "which_is": "C in C4H13N2Si, bonded to 3 H and N", "atoms_like_it_with_itself": 4, "bond_lengths_ang": {"H": [1.09, 1.1, 1.1], "N": [1.45]}, "height_over_the_clean_face's_outermost_heavy_atom_ang": 4.3, "binding_energy_eV": {"r²SCAN": 290.9, "HSE06": 290.9, "PBEsol": 290.85}, "shifts": [{"from": "free SiH(NMe2)3's C bonded to 3 H and N", "eV": {"r²SCAN": -0.23, "HSE06": -0.24, "PBEsol": -0.26}, "initial-state_part_in_r²SCAN_eV": 0.8, "final-state_part_in_r²SCAN_eV": -1.03}], "in_r²SCAN": {"bader_charge_without_and_with_the_hole_e": [0.42, -0.75], "species'_gain_of_bader_electrons_with_the_hole": 0.16, "range_of_the_like_atoms'_initial-state_shifts_from_this_one_eV": [-0.16, 0.58], "correction_for_the_hole's_images_already_included_eV": 4.16}}, {"line": "N 1s", "atom": "N4", "which_is": "N in C2H6N, bonded to 2 C, and to Al of the surface", "atoms_like_it_with_itself": 1, "bond_lengths_ang": {"C": [1.45, 1.45], "surface Al": [1.85]}, "height_over_the_clean_face's_outermost_heavy_atom_ang": 1.9, "binding_energy_eV": {"r²SCAN": 402.52, "HSE06": 402.52, "PBEsol": 402.7}, "shifts": [{"from": "the substrate's own line", "eV": {"r²SCAN": 1.41, "HSE06": 1.4, "PBEsol": 1.34}, "initial-state_part_in_r²SCAN_eV": 0.76, "final-state_part_in_r²SCAN_eV": 0.65}, {"from": "free SiH(NMe2)3's N bonded to 2 C and Si", "eV": {"r²SCAN": -1.23, "HSE06": -1.27, "PBEsol": -1.21}, "initial-state_part_in_r²SCAN_eV": 0.12, "final-state_part_in_r²SCAN_eV": -1.35}], "in_r²SCAN": {"bader_charge_without_and_with_the_hole_e": [-1.45, -1.3], "species'_gain_of_bader_electrons_with_the_hole": 0.17, "correction_for_the_hole's_images_already_included_eV": 3.76}}, {"line": "N 1s", "atom": "N5", "which_is": "N in C4H13N2Si, bonded to 2 C and Si", "atoms_like_it_with_itself": 1, "bond_lengths_ang": {"C": [1.45, 1.45], "Si": [1.72]}, "height_over_the_clean_face's_outermost_heavy_atom_ang": 3.0, "binding_energy_eV": {"r²SCAN": 403.52, "HSE06": 403.53, "PBEsol": 403.64}, "shifts": [{"from": "the substrate's own line", "eV": {"r²SCAN": 2.41, "HSE06": 2.4, "PBEsol": 2.28}, "initial-state_part_in_r²SCAN_eV": 1.52, "final-state_part_in_r²SCAN_eV": 0.89}, {"from": "free SiH(NMe2)3's N bonded to 2 C and Si", "eV": {"r²SCAN": -0.23, "HSE06": -0.26, "PBEsol": -0.27}, "initial-state_part_in_r²SCAN_eV": 0.87, "final-state_part_in_r²SCAN_eV": -1.1}], "in_r²SCAN": {"bader_charge_without_and_with_the_hole_e": [-1.56, -1.34], "species'_gain_of_bader_electrons_with_the_hole": 0.16, "correction_for_the_hole's_images_already_included_eV": 3.95}}, {"line": "C 1s", "atom": "C6", "which_is": "C in C2H6N, bonded to 3 H and N", "atoms_like_it_with_itself": 2, "bond_lengths_ang": {"H": [1.1, 1.1, 1.1], "N": [1.45]}, "height_over_the_clean_face's_outermost_heavy_atom_ang": 2.5, "binding_energy_eV": {"r²SCAN": 290.12, "HSE06": 290.11, "PBEsol": 290.09}, "shifts": [{"from": "free SiH(NMe2)3's C bonded to 3 H and N", "eV": {"r²SCAN": -1.01, "HSE06": -1.03, "PBEsol": -1.03}, "initial-state_part_in_r²SCAN_eV": 0.37, "final-state_part_in_r²SCAN_eV": -1.38}], "in_r²SCAN": {"bader_charge_without_and_with_the_hole_e": [0.34, -0.78], "species'_gain_of_bader_electrons_with_the_hole": 0.14, "range_of_the_like_atoms'_initial-state_shifts_from_this_one_eV": [0.0, 0.18], "correction_for_the_hole's_images_already_included_eV": 3.82}}, {"line": "Al 2p3/2", "atom": "Al7", "which_is": "surface Al bonded to 3 N, and to N of the species", "atoms_like_it_with_itself": 2, "bond_lengths_ang": {"N": [1.79, 1.88, 1.89], "species N": [1.99]}, "height_over_the_clean_face's_outermost_heavy_atom_ang": 0.0, "binding_energy_eV": {"r²SCAN": 77.65, "HSE06": 77.54, "PBEsol": 77.57}, "shifts": [{"from": "the substrate's own line", "eV": {"r²SCAN": 0.11, "HSE06": 0.14, "PBEsol": 0.09}, "initial-state_part_in_r²SCAN_eV": 0.0, "final-state_part_in_r²SCAN_eV": 0.11}], "in_r²SCAN": {"bader_charge_without_and_with_the_hole_e": [2.39, 2.68], "range_of_the_like_atoms'_initial-state_shifts_from_this_one_eV": [0.0, 0.28], "correction_for_the_hole's_images_already_included_eV": 3.52}}, {"line": "N 1s", "atom": "N8", "which_is": "surface N bonded to 3 Al, and to Si of the species", "atoms_like_it_with_itself": 1, "bond_lengths_ang": {"Al": [1.92, 1.95, 1.95], "species Si": [1.75]}, "height_over_the_clean_face's_outermost_heavy_atom_ang": 0.1, "binding_energy_eV": {"r²SCAN": 401.97, "HSE06": 402.01, "PBEsol": 402.14}, "shifts": [{"from": "the substrate's own line", "eV": {"r²SCAN": 0.86, "HSE06": 0.89, "PBEsol": 0.78}, "initial-state_part_in_r²SCAN_eV": 0.7, "final-state_part_in_r²SCAN_eV": 0.16}], "in_r²SCAN": {"bader_charge_without_and_with_the_hole_e": [-2.38, -1.77], "correction_for_the_hole's_images_already_included_eV": 3.56}}], "agreement_of_the_functionals": {"shifts_whose_sign_they_agree_on": 10, "shifts_whose_sign_they_disagree_on": 0, "other_shifts_within_0.1_eV_of_zero_in_one_or_more": 1, "their_mean_span": "0.07 eV, or 7% of the shifts' mean size"}, "clean_face's_top_atoms'_binding_energies_in_r²SCAN_eV": ["N bonded to 3 Al, 0.0 Å deep: 400.17", "Al bonded to 3 N, 0.2 Å deep: 78.31", "Al bonded to 4 N, 0.8 Å deep: 77.14", "N bonded to 4 Al, 0.8 Å deep: 401.69"], "structure": {"about": "In Å, with z along the outward normal. The atoms with lines are numbered, and the rest of the species and the slab's nearest atoms follow.", "cell_ang": [[10.556, 0.0, 0.0], [-4.685, 8.773, 0.0], [0.0, 0.0, 24.0]], "atoms": ["Si1 0.00 0.00 0.00", "N2 -1.14 1.56 -0.06", "C3 1.18 -0.13 2.43", "N4 1.21 -2.35 0.06", "N5 1.22 0.48 1.11", "C6 2.54 -2.37 0.63", "Al7 -1.32 2.39 -1.86", "N8 0.20 -0.34 -1.70", "H -0.94 -0.89 0.71", "C 2.16 1.57 1.08", "H 1.92 2.34 1.84", "H 2.22 2.02 0.09", "H 3.18 1.21 1.30", "H 0.56 -1.03 2.43", "H 0.77 0.57 3.18", "H 2.19 -0.41 2.76", "C 0.38 -3.38 0.64", "H 3.05 -1.41 0.44", "H 3.17 -3.18 0.24", "H 2.50 -2.47 1.73", "H 0.67 -4.40 0.35", "H -0.68 -3.24 0.34", "H 0.38 -3.33 1.74", "C -0.74 2.65 0.86", "C -2.49 1.13 0.39", "H 0.17 3.14 0.50", "H -0.56 2.28 1.87", "H -1.52 3.41 0.87", "H -3.22 1.93 0.21", "H -2.79 0.20 -0.10", "H -2.49 0.91 1.46", "N -2.14 3.98 -1.86", "Al 1.10 -2.07 -1.76", "N -2.34 1.07 -2.72", "N 0.39 2.52 -2.67", "Al 1.32 0.89 -2.66", "Al -1.47 -0.60 -2.66", "N 2.95 1.05 -1.88", "Al -4.05 1.01 -2.08", "Al -1.70 -3.40 -2.05", "N -2.52 -1.85 -1.83", "N -4.88 2.55 -1.86", "Al 3.77 -0.50 -2.06", "Al -1.07 5.23 -2.61", "Al -3.78 3.80 -2.62", "Al 1.40 3.93 -2.07", "N 0.59 5.47 -1.85", "Al -2.63 1.64 -4.52", "Al 0.08 3.08 -4.50", "N 2.71 -1.85 -2.68", "N 0.01 -3.28 -2.69", "N 1.54 0.35 -4.47", "N -1.15 -1.10 -4.47", "Al -6.52 2.32 -2.62", "N 5.49 -0.39 -2.69"]}, "run_times": ["the ground state of a slab in VASP, in PBEsol and then r²SCAN and then HSE06, with its answer to a field (125 atoms): 891 s on 16 vCPUs (AMD EPYC).", "a core hole of a slab in VASP, in PBEsol and then r²SCAN and then HSE06, 8 runs (125 atoms): 383 to 945 s each on 16 vCPUs (AMD EPYC, Intel Xeon)."]}